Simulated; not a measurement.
{"title": "The residual resistivity of CuAl2 (θ phase) with Sn on sites of Al, 24.8 for each 100 of all its sites, which is 37% of its Al sites", "composition, at.%": {"Cu": 33.3, "Al": 41.9, "Sn": 24.8}, "the perfect crystal": "CuAl2 (θ phase), I4/mcm (140)", "series": ["The residual resistivity of CuAl2 (θ phase) with Sn on sites of Al", "The residual resistivity of CuAl2 (θ phase) with defects, about 25 for each 100 of all the crystal's sites", "The residual resistivity of aluminides with Sn on sites of Al, about 25 for each 100 of all the crystal's sites"], "method": "The Kubo–Greenwood formula, summed by our own script on the levels and velocities of plane-wave PAW DFT in VASP 6.6.1, in r²SCAN, PBEsol and LDA, all on structures that PBEsol relaxed at 400 eV on 2×2×2 k-points. Each method has one self-consistent run on each cell, on 8 other inequivalent k-points, at 400 eV, with a Gaussian smearing of 0.1 eV and the PBE PAW datasets Al, Cu and Sn. The runs have no spin, and no moments were tried. A periodic cell conducts perfectly by itself, so each one's conductivity, as a mean over directions, was summed with an added scattering rate η of 0.1 to 0.5 eV (a Lorentzian's half width), and fitted to 1/(ρ + aη) + cη. The result is the cells' mean ρ, and the extrapolation is our own. The atoms are at rest, so it leaves out phonons, as well as grain boundaries, surfaces, spin–orbit coupling and localisation beyond the cell.", "structures found by": "Three supercells of different shapes each had 70 Cu and 140 Al sites. In each, 52 random Al atoms were replaced by Sn. Each cell was shaken and relaxed on the learned potential PET-MAD, and PBEsol then relaxed its atoms and its cell. The disorder is frozen in, and wasn't annealed. We didn't calculate whether the crystal would hold so much, or would hold it in this form, so a real film may instead have other defects, clusters or a second phase.", "our tests": "We compared about 680 of our results with about 3 defects for each 100 sites, in PBEsol, with the dilute limit by another method and program, which they needn't match exactly. In hosts with ample carriers, about 530 defects with no spin gave a median of 0.99 times that limit, with four fifths between 0.78 and 1.22 times, and all between 0.3 and 2.5. Another 70 weak scatterers, whose limit is under 5 µΩ·cm, gave 0.8 to 2.3 times, and 34 that were run with spin 0.2 to 1.9. In semimetals and other hosts with few carriers, 46 gave 0.1 to 3.3 times. That leaves out the cases that we call unresolved and ten whose guests lay in another place, and no larger amount was compared. The functionals share these errors, so their spread is no bound on them.", "lab check": "This method narrowly passed its lab check on crystals. r²SCAN (or PBEsol, for three with moments) was off by a factor of 1.32 on average, where our limit for passing is 1.35, against the measured residual resistivities of 21 crystals with 2 to 26% of vacancies or solutes. It gave 0.6 to 1.3 times the measured value, but 3.5 times for one nitride whose perfect crystal is unstable. It put in the right order all ten pairs that differ only in amount, and whose measured values differ by over 20%. None had interstitials or exchanged atoms, and none was of NiAl, TiN, Ru, Mo, Rh or Ir.", "results": {"r²SCAN": {"the residual resistivity, in µΩ·cm": 10.7, "the same from each cell alone, µΩ·cm": [11.9, 8.9, 11.3], "the same from η of 0.2 to 0.6 eV, µΩ·cm": 12.4, "the same for the perfect crystal, which should give zero, µΩ·cm": 0.8, "states at the Fermi level, per eV and atom": 0.26, "the perfect crystal's states there": 0.29}, "PBEsol": {"the residual resistivity, in µΩ·cm": 10.9, "the same from each cell alone, µΩ·cm": [12.4, 8.8, 11.5], "the same from η of 0.2 to 0.6 eV, µΩ·cm": 12.7, "the same for the perfect crystal, which should give zero, µΩ·cm": 0.7, "states at the Fermi level, per eV and atom": 0.28, "the perfect crystal's states there": 0.31}, "LDA": {"the residual resistivity, in µΩ·cm": 11.1, "the same from each cell alone, µΩ·cm": [12.5, 9.0, 11.7], "the same from η of 0.2 to 0.6 eV, µΩ·cm": 13.0, "the same for the perfect crystal, which should give zero, µΩ·cm": 0.7, "states at the Fermi level, per eV and atom": 0.28, "the perfect crystal's states there": 0.31}}, "the methods' range, as % of their mean": 4, "the resistivity over the number of defects for each 100 of all the sites, µΩ·cm": {"r²SCAN": 0.43, "PBEsol": 0.44, "LDA": 0.45}, "each element's rough share of the states at the Fermi level within the atoms' spheres, in r²SCAN, %": {"Cu": 38, "Al": 20, "Sn": 42}, "the relaxed cells, in PBEsol": {"density, g/cm³": 6.22, "the perfect crystal's density, g/cm³": 4.49, "swelling over the perfect crystal with as many sites, % by volume (unsure by 0.5 points or more)": 14.0, "the largest principal strain of any cell against the perfect crystal, at equal volumes, % (unsure by up to 2 points)": 1.7, "rms move of the atoms from their sites, Å": 0.14, "shortest and typical distance from an atom of the first element to the nearest of the second, Å": {"Sn–Sn": [2.86, 3.09], "Sn–Cu": [2.57, 2.66], "Sn–Al": [2.74, 2.91], "Cu–Cu": [2.46, 2.52], "Cu–Al": [2.49, 2.55], "Al–Al": [2.67, 2.8]}}, "the first cell": {"vectors, Å": [[-12.456, -6.262, 5.13], [-6.202, 12.457, -5.147], [-3.125, -9.303, -12.742]], "atoms, Å": [["Al", -17.67, -2.02, -10.22], ["Al", -16.54, -7.24, -7.54], ["Al", -14.53, 0.99, -12.64], ["Al", -13.52, -4.1, -10.19], ["Al", -13.58, -1.93, -12.72], ["Al", -14.55, -0.93, -10.23], ["Al", -5.09, -8.24, -10.11], ["Al", -10.31, -0.87, -12.77], ["Al", -11.38, 2.11, -12.68], ["Al", -14.59, -5.25, -7.59], ["Al", -13.54, -10.47, -5.11], ["Al", -13.47, -8.44, -7.51], ["Al", -14.68, -7.23, -5.25], ["Al", -10.39, -5.1, -10.22], ["Al", -8.33, 1.09, -12.75], ["Al", -7.07, -4.0, -10.11], ["Al", -13.41, 2.08, -10.22], ["Al", -7.1, -8.44, -7.48], ["Al", -5.18, -2.06, -10.28], ["Al", -10.35, 5.15, -12.72], ["Al", -5.2, -4.17, -7.63], ["Al", -16.52, 0.95, -10.3], ["Al", -14.38, 1.09, -7.73], ["Al", -13.49, -1.99, -7.69], ["Al", -14.48, -1.03, -5.15], ["Al", -11.47, 4.05, -10.2], ["Al", -10.32, -0.95, -7.61], ["Al", -10.48, 1.15, -10.23], ["Al", -11.46, 2.06, -7.74], ["Al", -2.15, -5.3, -7.66], ["Al", -7.26, 2.14, -10.21], ["Al", -7.35, 4.25, -12.8], ["Al", -11.29, -1.99, -5.11], ["Al", -10.2, -7.14, -2.48], ["Al", -10.3, -5.13, -5.0], ["Al", -11.34, -4.12, -2.58], ["Al", -8.43, 0.99, -7.74], ["Al", -7.33, -4.24, -4.96], ["Al", -7.25, -2.08, -7.7], ["Al", -8.4, -1.04, -5.11], ["Al", -17.68, -2.16, -5.14], ["Al", -16.58, -5.25, -5.16], ["Al", -5.24, 2.11, -7.89], ["Al", -10.4, 5.19, -7.76], ["Al", -4.24, -5.21, -5.05], ["Al", -5.32, -4.14, -2.55], ["Al", -7.31, 8.22, -10.24], ["Al", -16.43, 0.92, -5.16], ["Al", -8.32, -5.18, -2.5], ["Al", -13.56, 1.89, -5.21], ["Al", -13.4, 4.06, -7.72], ["Al", -14.58, 5.25, -5.3], ["Al", -14.46, 0.99, -2.69], ["Al", -13.5, -4.19, 0.06], ["Al", -13.41, -2.12, -2.63], ["Al", -14.46, -1.17, -0.02], ["Al", -10.32, -1.08, -2.68], ["Al", -10.35, 0.89, -5.31], ["Al", -8.43, 7.18, -7.67], ["Al", -8.32, 5.24, -5.05], ["Al", -16.62, 5.18, -2.53], ["Al", -10.26, -5.23, -0.1], ["Al", -8.39, 0.85, -2.61], ["Al", -7.25, -4.12, -0.12], ["Al", -7.29, -2.14, -2.55], ["Al", -8.11, -1.23, -0.04], ["Al", -5.23, 2.12, -2.53], ["Al", -2.02, 1.11, -2.49], ["Al", -7.23, 8.35, -5.08], ["Al", -5.31, -2.17, -0.04], ["Al", -10.28, 5.3, -2.59], ["Al", -14.47, -5.05, -12.76], ["Al", -8.32, 7.26, -2.58], ["Al", -7.26, 4.16, -2.61], ["Al", -17.67, 4.14, 0.08], ["Al", -8.28, -0.98, -15.29], ["Al", -16.53, -0.9, -12.63], ["Al", -10.43, -11.38, -10.15], ["Al", -11.42, -10.43, -7.57], ["Al", -4.2, 1.08, -0.06], ["Al", -17.62, -8.24, -10.1], ["Al", -4.09, -7.17, -12.71], ["Al", -13.55, -2.09, 2.62], ["Al", -5.08, -4.23, -12.71], ["Al", -14.56, -11.46, -7.53], ["Al", -19.7, -4.02, -10.13], ["Al", -19.84, -1.9, -12.67], ["Al", -20.67, -1.09, -10.15], ["Cu", -18.75, -6.2, -8.9], ["Cu", -6.18, 0.07, -11.47], ["Cu", -15.52, -2.99, -11.46], ["Cu", -15.43, -3.06, -8.93], ["Cu", -12.41, -0.03, -13.98], ["Cu", -12.45, 0.08, -11.51], ["Cu", -15.56, -9.34, -6.35], ["Cu", -15.56, -9.41, -3.83], ["Cu", -12.47, -6.12, -8.9], ["Cu", -12.57, -6.29, -6.34], ["Cu", -9.34, -3.06, -11.46], ["Cu", -9.27, -3.06, -8.95], ["Cu", -9.27, -9.45, -6.33], ["Cu", -15.47, 3.03, -8.95], ["Cu", -6.15, -6.3, -8.84], ["Cu", -6.11, -6.28, -6.32], ["Cu", -18.74, -0.02, -8.95], ["Cu", -18.66, -0.06, -6.36], ["Cu", -15.51, -3.13, -6.39], ["Cu", -15.63, -3.16, -3.91], ["Cu", -12.45, 0.05, -8.95], ["Cu", -12.44, -0.04, -6.44], ["Cu", -9.33, 3.06, -11.49], ["Cu", -9.42, 3.05, -8.96], ["Cu", -12.25, -6.21, -3.81], ["Cu", -12.31, -6.1, -1.27], ["Cu", -9.3, -3.03, -6.34], ["Cu", -9.31, -3.12, -3.83], ["Cu", -6.26, 0.09, -8.98], ["Cu", -6.39, -0.02, -6.48], ["Cu", -6.19, -6.24, -3.79], ["Cu", -12.53, 6.23, -6.48], ["Cu", -3.14, -3.32, -6.37], ["Cu", -3.16, -3.3, -3.8], ["Cu", -6.21, 6.24, -9.01], ["Cu", -6.4, 6.31, -6.38], ["Cu", -15.42, 3.11, -6.44], ["Cu", -15.45, 3.05, -3.91], ["Cu", -15.48, -3.1, -1.3], ["Cu", -3.01, 3.07, -3.81], ["Cu", -12.45, -0.11, -3.91], ["Cu", -12.54, -0.07, -1.35], ["Cu", -9.43, 3.07, -6.46], ["Cu", -9.33, 3.24, -3.87], ["Cu", -12.43, -6.19, 1.3], ["Cu", -12.41, -6.24, 3.93], ["Cu", -9.3, -3.13, -1.32], ["Cu", -9.25, -3.1, 1.21], ["Cu", -6.35, -0.08, -3.81], ["Cu", -6.26, -0.04, -1.3], ["Cu", -9.41, 9.31, -6.39], ["Cu", -9.3, 9.32, -3.86], ["Cu", -15.6, 3.17, -1.27], ["Cu", -18.78, -6.15, -11.39], ["Cu", -12.47, 6.24, -3.93], ["Cu", -12.36, 6.22, -1.27], ["Cu", -12.6, -0.1, 1.32], ["Cu", -15.67, -9.38, -8.83], ["Cu", -9.38, 3.16, -1.37], ["Cu", -12.48, -6.07, -11.47], ["Cu", -6.32, 6.31, -3.82], ["Cu", -9.38, -2.94, -14.07], ["Cu", -12.37, -12.47, -8.81], ["Cu", -12.46, -12.43, -6.31], ["Cu", -9.3, -9.42, -11.5], ["Cu", -9.35, -9.45, -8.8], ["Cu", -3.03, 3.03, -1.24], ["Cu", -6.15, -6.25, -11.44], ["Cu", -9.27, 3.24, -16.55], ["Cu", -9.31, 3.2, -14.0], ["Sn", -16.59, -5.13, -10.15], ["Sn", -17.79, -3.99, -7.57], ["Sn", -10.2, 0.98, -15.24], ["Sn", -11.55, -2.08, -10.22], ["Sn", -10.31, -7.19, -7.57], ["Sn", -11.48, -4.0, -7.61], ["Sn", -7.09, -2.11, -12.71], ["Sn", -8.44, -0.82, -10.19], ["Sn", -8.18, -5.1, -7.62], ["Sn", -8.34, -7.21, -5.0], ["Sn", -4.03, -5.3, -10.14], ["Sn", -11.54, -8.48, -5.1], ["Sn", -16.43, -0.92, -7.68], ["Sn", -17.61, 2.04, -7.64], ["Sn", -13.32, -4.0, -5.11], ["Sn", -8.45, 5.28, -10.28], ["Sn", -4.18, -1.04, -7.77], ["Sn", -5.4, -2.27, -5.13], ["Sn", -14.5, -5.21, -2.6], ["Sn", -13.46, -8.36, -2.61], ["Sn", -2.11, -1.05, -5.06], ["Sn", -17.62, 4.09, -5.13], ["Sn", -16.44, -1.0, -2.67], ["Sn", -17.6, 2.04, -2.62], ["Sn", -11.58, 3.99, -5.27], ["Sn", -11.36, 1.99, -2.71], ["Sn", -7.39, 2.0, -5.09], ["Sn", -7.25, 4.09, -7.69], ["Sn", -11.53, -2.24, -0.16], ["Sn", -11.51, -4.09, 2.6], ["Sn", -5.27, 4.1, -5.12], ["Sn", -4.1, -0.94, -2.5], ["Sn", -4.2, 1.05, -5.15], ["Sn", -7.19, 10.3, -7.54], ["Sn", -2.19, -0.85, 0.13], ["Sn", -14.63, 7.18, -2.67], ["Sn", -13.39, 2.15, -0.01], ["Sn", -13.42, 4.1, -2.6], ["Sn", -17.83, -3.88, -12.7], ["Sn", -10.3, 7.15, -5.2], ["Sn", -11.51, 8.42, -2.54], ["Sn", -13.5, -10.39, -10.07], ["Sn", -10.24, 0.83, -0.07], ["Sn", -14.57, -7.23, -10.06], ["Sn", -7.24, 2.12, -0.16], ["Sn", -11.56, -3.91, -12.87], ["Sn", -4.01, 5.26, -2.55], ["Sn", -16.48, 0.94, 0.05], ["Sn", -11.43, -8.33, -10.17], ["Sn", -8.28, -5.16, -12.68], ["Sn", -7.16, -10.25, -10.03], ["Sn", -8.32, -7.19, -10.15]]}, "run_times": ["relaxations with the learned potential PET-MAD, and not DFT, 4 runs (210 atoms): 30 to 43 s each on 4 vCPUs (AMD EPYC, Intel Xeon).", "PBEsol relaxation, in VASP, 4 runs (210 atoms): 405 to 2,371 s each on 32 vCPUs (AMD EPYC, Intel Xeon).", "r²SCAN single point with optical matrix elements, in VASP, 6 runs (210 atoms): 1,344 to 3,434 s each on 32 vCPUs (AMD EPYC, Intel Xeon).", "PBEsol single point with optical matrix elements, in VASP, 6 runs (210 atoms): 1,406 to 2,579 s each on 32 vCPUs (AMD EPYC, Intel Xeon).", "LDA single point with optical matrix elements, in VASP, 6 runs (210 atoms): 1,351 to 4,437 s each on 32 vCPUs (AMD EPYC, Intel Xeon)."]}